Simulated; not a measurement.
{"formula": "RhIrGe4", "space_group": "C2/c", "property": "Bader charges", "method": {"name": "r²SCAN, with Bader's analysis of the density", "program": "our DFT code", "known_error": "In our tests on over 100 crystals, our DFT code's and VASP's mean charges of an element differed by 0.01 e in the median, and by about 0.3 e at most, in perchlorates, where our DFT code's match a calculation with all the electrons."}, "notes": ["A Bader charge is not an oxidation state: in a salt it's usually smaller, and in an alloy it also counts how the atoms share the space.", "Our own script averages the atoms' charges, and gives any maximum of the density on a bond between two like atoms of a non-metal or metalloid to those atoms.", "Electrons between the atoms, as in an electride, count as an atom's unless the density has a maximum there.", "The values leave out spin–orbit coupling."], "values": {"mean_charges_e": {"Rh": -0.74, "Ir": -1.03, "Ge": 0.44}, "mean_basin_volumes_Å3": {"Rh": 18.4, "Ir": 21.1, "Ge": 15.8}}, "structure": {"cell": {"a": 8.343, "b": 8.343, "c": 7.215, "beta": 125.06}, "sites": [["Rh", "4e", 0, 0.1248, 0.25], ["Ir", "4e", 0, 0.625, 0.25], ["Ge", "8f", 0.1249, 0.1244, 0.9999], ["Ge", "8f", 0.1263, 0.3742, 0.4998]], "relaxed_in": "r²SCAN", "starting_structure": "a calculated one from the Alexandria database"}, "ground_state": {"method": "r²SCAN", "program": "our DFT code", "energy_above_hull_meV_per_atom": 73, "magnetic_order": "none"}, "notes_on_the_results": {"notes": ["The remaining notes are on the crystal's structure and ground state.", "The crystal's structure is within 0.1 Å of space group I4_1/amd."]}, "run_times": {"this_property": ["Our DFT code, r²SCAN single point with Bader charges (12 atoms, 420 k-points): 17 s on 16 vCPUs (AMD EPYC)."]}}